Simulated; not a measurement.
{"formula": "K2Fe(CO3)(PO4)", "space_group": "P2_1/m", "property": "relaxed structure and formation energy", "method": {"name": "r²SCAN+U (U = 2.5 eV on Fe)", "program": "dft", "known_error": "On oxides and halides with a U in our tests, it missed measured formation enthalpies by 0.03 eV per atom and volumes by 1% on average. Its competing phases and elements may have used any of our builds. Put on one zero, their energies agreed within 0.13 meV per atom in nine of ten, but about one magnetic run in fifty ended in another state."}, "notes": ["The hull is built from a list of measured and predicted phases of these elements, in the same method. Most of those were relaxed by a learned potential and then loosely by DFT, which in a few left the potential's cell as it was.", "The energies of the metals with a U, and of O₂, F₂ and Cl₂, each have a shift that is fitted to measured formation enthalpies.", "A label such as O1 counts that element's sites, in the structure's order.", "The formation energy is relative to bcc K, Fe's fitted energy, graphite, black P (measured enthalpies usually start from red P or else from white P, which lies higher) and O₂'s fitted energy.", "Our list of phases has no other structure of this formula, so none was compared.", "Its gap is called direct or indirect in the zone of the magnetic cell, which is twice as large as the crystal's primitive cell and folds its bands.", "In our tests on oxides, the gap in r²SCAN with a U missed measured ones by 0.5 eV on average, and was about as often too wide as too narrow.", "r²SCAN+U can choose the wrong magnetic order, or give one to a crystal that really has none."], "values": {"formation_energy_eV_per_atom": -2.121, "energy_above_hull_meV_per_atom": 18, "band_gap_eV": 2.37, "gap_is_direct": true, "least_direct_gap_eV": 2.37, "density_g_per_cm3": 2.69, "volume_Å3_per_atom": 14.89, "magnetic_order": "antiferromagnetic", "kind_of_order_is_decided_in_this_method": true, "net_moment_μB_per_formula_unit": 0.0, "dimensions_of_bonding": 3, "is_polar": false, "nearest_neighbours_Å": {"C–O": 1.24, "P–O": 1.54, "Fe–O": 1.96, "K–O": 2.52}, "neighbours": {"K": "7 O at 2.52 to 3.14 Å and 1 K at 3.01 Å [1 more O at 3.76 Å]", "Fe": "6 O at 1.96 to 2.11 Å [FeO₆ octahedron, angles 63 to 110°]", "C": "3 O (1 at 1.24, 1 at 1.30 and 1 at 1.32 Å)", "P": "4 O (2 at 1.54, 1 at 1.55 and 1 at 1.56 Å)", "O1 and O3": "1 C at 1.30 to 1.32 Å, 1 Fe at 2.03 to 2.11 Å (C–O–Fe 91 to 94°) and 2 K at 2.52 to 2.58 Å", "O2": "1 C at 1.24 Å and 2 K at 2.60 Å", "O4 and O5": "1 P at 1.55 to 1.56 Å, 1 Fe at 1.96 to 1.99 Å (P–O–Fe 143 to 144°) and 2 K at 2.75 to 3.00 Å", "O6": "1 P at 1.54 Å, 1 Fe at 2.10 Å (P–O–Fe 142°) and 2 K at 2.81 and 3.14 Å"}, "shortest_distances_of_other_pairs_Å": {"K–Fe": 3.4, "K–C": 3.45}, "lowest_mixture_of_other_formulas": [{"formula": "K3Fe2(PO4)3", "space_group": "C2/c", "share_of_atoms": 0.556, "formation_energy_eV_per_atom": -2.378, "structure_is_from": "the Materials Project"}, {"formula": "KFe(CO3)2", "space_group": "R-3", "share_of_atoms": 0.278, "formation_energy_eV_per_atom": -1.751, "structure_is_from": "Alexandria"}, {"formula": "K2CO3", "space_group": "P2_1/c", "share_of_atoms": 0.167, "formation_energy_eV_per_atom": -1.988, "structure_is_from": "the Materials Project"}], "energy_above_that_mixture_meV_per_atom": 18}, "structure": {"cell": {"a": 5.493, "b": 6.719, "c": 9.688, "beta": 88.65}, "sites": [["K", "4f", 0.2538, 0.0262, 0.2346], ["Fe", "2e", 0.217, 0.25, 0.6342], ["C", "2e", 0.2594, 0.25, 0.8903], ["P", "2e", 0.7251, 0.25, 0.4359], ["O", "2e", 0.0489, 0.25, 0.8319], ["O", "2e", 0.2905, 0.25, 0.0164], ["O", "2e", 0.44, 0.25, 0.7987], ["O", "2e", 0.4486, 0.25, 0.4768], ["O", "2e", 0.8775, 0.25, 0.568], ["O", "4f", 0.2185, 0.562, 0.6495]], "relaxed_in": "r²SCAN+U (U = 2.5 eV on Fe)", "before_relaxation": {"source": "a calculated one from the Materials Project", "space_group": "P2_1/m", "cell": {"a": 5.581, "b": 6.837, "c": 9.671, "beta": 91.37}, "sites": [["K", "4f", 0.2448, 0.0209, 0.2426], ["Fe", "2e", 0.2306, 0.25, 0.6406], ["C", "2e", 0.2694, 0.25, 0.9014], ["P", "2e", 0.7187, 0.25, 0.4327], ["O", "2e", 0.0619, 0.25, 0.8326], ["O", "2e", 0.2917, 0.25, 0.0299], ["O", "2e", 0.4523, 0.25, 0.8161], ["O", "2e", 0.4534, 0.25, 0.4851], ["O", "2e", 0.8957, 0.25, 0.5605], ["O", "4f", 0.2445, 0.5631, 0.6549]]}}, "notes_on_the_results": {"notes": ["DFT reaches this structure both by itself and after a learned potential has taken the relaxation's first steps. No distortion of lower symmetry was looked for, except any that an order of spins or orbitals brings, so the crystal may be unstable against one.", "Through its 6 O, Fe shares an edge with 1 C, and corners with 4 P. Through its 3 O, C shares an edge with 1 Fe. Through its 4 O, P shares corners with 4 Fe. That count leaves out K.", "Occupations of the d shells' natural orbitals, out of 1 for each spin, with U = 2.5 eV on Fe: Fe, majority 1.00 × 3, 0.99 × 2 and minority 0.29, 0.21, 0.09, 0.08, 0.07."]}, "run_times": {"relaxation_and_ground_state": ["The learned potential PET-OMat, first guess at the structure, which DFT may not use (24 atoms): 16 s on 4 vCPUs (AMD EPYC).", "r²SCAN+U single point, 7 runs (24 atoms, spin-polarised): from 13 s (16 k-points, light settings) to 48 s (24 k-points) on 4 vCPUs, summing to 2.9 min.", "r²SCAN+U single point, 11 runs (spin-polarised): from 9 s (48 atoms, 12 k-points, light settings) to 48 s (48 atoms, 60 k-points) on 16 vCPUs, summing to 3.3 min.", "r²SCAN+U relaxation, 2 runs (24 atoms, spin-polarised, 6 steps): 13 s (18 k-points) and 15 s (24 k-points) on 16 vCPUs (AMD EPYC).", "r²SCAN+U single point (24 atoms, 16 k-points, light settings): 27 s on 4 vCPUs (AMD EPYC).", "r²SCAN+U single point (24 atoms, 16 k-points, light settings): 25 s on 16 vCPUs (Intel Xeon).", "r²SCAN+U single point with band energies, 2 runs (48 atoms, 60 k-points, spin-polarised): 80 s (bands at 89 k-points) and 1.7 min (bands at 62 k-points) on 16 vCPUs (AMD EPYC).", "Together these used 2.2 vCPU-hours."]}}